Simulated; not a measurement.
{"formula": "PbSO4", "space_group": "Pnma", "property": "electronic permittivity and Born charges", "method": {"name": "HSE06 perturbation theory, with the ions held, on the structure from r²SCAN", "program": "dft", "known_error": "In our tests of HSE06 on 19 crystals without moments, the electronic permittivity was typically 2% from the measured one, and at worst 35% too low."}, "notes": ["The indices and the reflectance, at normal incidence, hold well below the gap and above the vibrations, and the polarisability is by Clausius and Mossotti's relation. A single permittivity is a mean over directions, and the single index and the reflectance follow from the mean electronic permittivity. The principal indices are listed lowest first, and the birefringence is their spread.", "Tensors have x along a and y in the plane of a and b, and a Born tensor is that of the atom at its site's listed position, with a row for each direction of the field. An element's sites are numbered in the structure's order.", "The values leave out spin–orbit coupling.", "The remaining notes are on the crystal's structure and ground state.", "The gap in r²SCAN is typically 20 to 30% too narrow, by our tests.", "With spin–orbit coupling a gap in r²SCAN is usually too narrow, so it needn't be nearer the real one than the gap without."], "caution": "Some of these results are doubtful; see the notes after them.", "values": {"electronic_permittivity": 3.39, "refractive_index": 1.84, "principal_refractive_indices": [1.832, 1.836, 1.852], "birefringence": 0.019, "reflectance_below_the_gap": 0.087, "electronic_polarisability_Å3_per_formula_unit": 8.46, "electronic_permittivity_tensor": [[3.43, 0, 0], [0, 3.37, 0], [0, 0, 3.36]], "born_charges_e": [{"site": "Pb", "mean": 3.46, "tensor": [[3.74, 0, -0.25], [0, 3.18, 0], [-0.3, 0, 3.47]]}, {"site": "S", "mean": 3.85, "tensor": [[3.67, 0, 0.2], [0, 4.25, 0], [-0.15, 0, 3.64]]}, {"site": "O1", "mean": -1.78, "tensor": [[-1.63, 0, 0.72], [0, -1.41, 0], [0.66, 0, -2.3]]}, {"site": "O2", "mean": -1.68, "tensor": [[-2.42, 0, 0.81], [0, -1.16, 0], [0.78, 0, -1.47]]}, {"site": "O3", "mean": -1.93, "tensor": [[-1.68, 0.11, -0.06], [0.12, -2.43, 0.45], [0.06, 0.51, -1.67]]}]}, "measured": ["Measured: refractive index 1.88 (at 589 nm).", "Measured: refractive index 1.88 (anglesite, at 589 nm, single value).", "Measured: size of the birefringence 0.017 (anglesite, at 589 nm, gamma minus alpha).", "Measured: size of the birefringence 0.017 (anglesite, single crystal, at 589 nm, natural gem crystal).", "Measured: size of the birefringence 0.017 (anglesite, single crystal, at 589 nm)."], "structure": {"cell": {"a": 8.456, "b": 5.417, "c": 6.983}, "sites": [["Pb", "4c", 0.1914, 0.25, 0.1696], ["S", "4c", 0.065, 0.25, 0.6822], ["O", "4c", 0.1957, 0.25, 0.5408], ["O", "4c", 0.4087, 0.25, 0.9081], ["O", "8d", 0.0815, 0.0264, 0.806]], "relaxed_in": "r²SCAN", "starting_structure": "a measured one from the Crystallography Open Database"}, "ground_state": {"method": "r²SCAN", "program": "dft", "energy_above_hull_meV_per_atom": 0, "magnetic_order": "none"}, "notes_on_the_results": {"notes": ["The structure's stability wasn't tested in HSE06. In r²SCAN a vibration at Γ is imaginary, at 21i cm⁻¹."]}, "run_times": {"this_property": ["HSE06 single point (24 atoms, 12 k-points): 15 s on 16 vCPUs (Intel Xeon).", "HSE06 DFPT permittivity and Born charges with their ground state (24 atoms, 12 k-points, further k-points of its own for the field's response): 82 s on 16 vCPUs (Intel Xeon).", "Together these used 26 vCPU-minutes."]}}